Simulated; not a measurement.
{"property": "formation energy and charge levels of a defect in a 2D semiconductor or insulator", "host": "monolayer PdS₂ (pentagonal)", "formula": "PdS2", "defect": "Cu on a site of Pd", "symbol": "Cu_Pd", "series": ["Atoms on a site of Pd, in monolayer PdS₂, with what is put in changing", "Monolayers with Cu on the site of a cation, with the host changing"], "method": "Plane-wave PAW DFT in our DFT code, on a free-standing monolayer that repeats only in its plane, with no symmetry and no vibrations. r²SCAN+rVV10 made 62 rough relaxations in a cell of 48 sites at one k-point, from different sites, remade bonds, random moves and net spins, and from the lowest neutral shapes among 120 relaxations in a learned potential. The search had no starts from the learned potential PET-MAD. In 3,051 other cases its starts gave a neutral form over 0.1 eV (4% of a typical gap) below the other first starts' in 1.0%, and such a form of another defect in 2.4%. That test covered only neutral states. r²SCAN+rVV10 relaxed the lowest few at each charge in the main cell of 72 sites at Γ, and HSE06, which has no dispersion here, relaxed the lowest few of those, and each charge's shape at the next. r²SCAN+rVV10 also tried HSE06's lowest. rev-vdW-DF2 relaxed only r²SCAN+rVV10's lowest, or failing that HSE06's. Each of these three functionals has its own lattice, which is held. Forces were brought under 0.025 eV/Å. The charges from −2 to +2 were tried. The screened hybrid is a single point on HSE06's structure. It is r²SCAN with a share of exact exchange that follows the sheet's calculated screening, from 7% at short range to 100% at long range. Spin–orbit coupling is only in the values that name it, which are single points with any moment along the normal. Each listed charge's lowest state in the main cell was tested by our DFT code's search for lower electronic states. A charged cell is corrected to a lone defect by our own form of the dielectric-slab correction (after Komsa and others, Phys. Rev. X 4, 031044), with r²SCAN+rVV10's static polarisabilities and the far atoms' potentials.", "lab_check_and_known_error": "This kind missed its lab check for levels, sites and ionisation energies, and passed it for the type of doping. The levels were measured by tunnelling in Mo and W dichalcogenides on substrates, while these sheets are free, and are themselves uncertain by 0.1 to 0.35 eV. With spin–orbit shifts added, HSE06's one-electron levels missed 21 measured depths by 0.30 eV on average (14% of the gap, against a mark of 10%), mostly by being shallower, and ordered 87% of clearly different pairs rightly. Its charge transition levels missed 12 by 0.29 eV (15%), the screened hybrid's by 0.27 (14%), and both ordered only 55% rightly. HSE06 had the measured type of doping in 24 of 26 cases, and the site, shape or spin in 10 of 14, some of them measured on thicker crystals, and two hosts' ionisation energies missed by 3% on average. Before doubtful measurements were set aside those were 25 of 29, 10 of 15 and, for three hosts, 6%. No formation energy was checked against a measurement. In r²SCAN+rVV10, and mostly in Mo and W dichalcogenides, a cell about twice as large moved formation energies and levels by 0.02 eV on average (under 1% of the mean energy or gap), though a shallow carrier's can move by 0.2. In that functional VASP repeated 49 formation energies to 0.02 eV on average (0.7% of their mean size), and 99 levels to under 0.01 eV (0.3% of the gap). In 59 cases from across this kind, a search with three times the starts found an HSE06 state that was over 0.1 eV lower (4% of a typical gap) at 10 of 195 charges, by up to 0.85 eV, though at none in a Mo or W dichalcogenide.", "definitions": "A defect counts as named while its guests stay near their sites and no other atom leaves its own by most of a bond. Other defects of the same atoms, such as swaps, weren't searched in full. Charge transition levels are thermodynamic, between the lowest shapes and spins found at each charge, and include the weakly screened energy of charging a sheet in vacuum. Of the band gaps, only the screened hybrid's and G₀W₀'s have that energy too, so a level just beyond another method's edge (a negative depth) can be inside a free sheet's gap. The screened hybrid's depths can be a few tenths of an eV too large, as its gap is mostly wider than G₀W₀'s and lacks spin–orbit coupling. A substrate or a dielectric would narrow the gap, and make donors and acceptors shallower. A carrier spreads over the cell if its mean weight on the outer half of the atoms is over 60% of that on all. A charge that is only such a carrier isn't counted, and a method that doesn't hold a charge has no value for its levels. A defect that is positive at mid-gap acts as a donor, and one that is negative as an acceptor, while a neutral one may still be a deep trap. There two charges are given where a level lies within 0.1 eV, and a neutral defect's spread carrier counts as given up. The screening length is 2π times the in-plane polarisability. One-electron levels are Kohn–Sham eigenvalues above that method's valence band, aligned by the far atoms with no charge correction. They're among the ten bands on either side of the last filled one, less those that spread over the cell. Without spin or spin–orbit coupling each holds two electrons. HSE06's solid reservoirs have r²SCAN+rVV10's cells, which are scaled to its own minimum unless they hold layers, chains or molecules. In a limit that is rich in one of the host's elements, the monolayer sets the other's, and no further compound is considered. A method in which the monolayer is unstable against its elements has no such limits. Heights count from the bent sheet, and nearest atoms are in Å from the defect's middle, with z along the normal. Moments are Hirshfeld's. A small v is a vacancy.", "notes": ["HSE06 suits metals poorly, so its formation energies that rest on metallic Pd are less sure, though the levels don't rest on that. In HSE06, r²SCAN+rVV10 and rev-vdW-DF2 that metal has a cohesion of about 3.0, 4.4 and 4.0 eV an atom.", "At the charge +2, r²SCAN+rVV10 didn't hold a further hole at the defect.", "At the charge -2, r²SCAN+rVV10 didn't hold a further electron at the defect.", "In HSE06 the charge -1 is stable over less than 0.15 eV, which is within the method's error."], "host_values": {"lattice_constants_Å": {"HSE06": [5.427, 5.524], "r²SCAN+rVV10": [5.407, 5.526], "rev-vdW-DF2": [5.435, 5.551]}, "bonds_in_HSE06_Å": {"S–S": [2.08], "Pd–S": [2.31, 2.32]}, "band_gap_eV": {"HSE06": 2.19, "screened hybrid": 2.76, "r²SCAN+rVV10": 1.44, "rev-vdW-DF2": 1.3, "r²SCAN+rVV10 with spin–orbit coupling": 1.41, "G₀W₀ from r²SCAN, on HSE06's structure": 2.49}, "valence_band_from_the_vacuum_eV": {"HSE06": -6.2, "screened hybrid": -6.53, "r²SCAN+rVV10": -5.75, "rev-vdW-DF2": -5.78, "r²SCAN+rVV10 with spin–orbit coupling": -5.75}, "static_screening_length_in_r²SCAN+rVV10_Å": 24.8, "formation_energy_eV_per_formula_unit": {"HSE06": -1.29, "r²SCAN+rVV10": -0.65, "rev-vdW-DF2": -0.58}}, "formation_energy_when_neutral_eV": {"from fcc Cu and fcc Pd": {"HSE06": 1.11, "r²SCAN+rVV10": 0.85, "rev-vdW-DF2": 0.88}, "on the two limits": "They are lower bounds, since a guest's own compounds with the host's elements may form first, which can raise them by several eV.", "S-rich, with Cu from fcc Cu": {"HSE06": -0.17, "r²SCAN+rVV10": 0.2, "rev-vdW-DF2": 0.29}, "Pd-rich, with Cu from fcc Cu": {"HSE06": 1.11, "r²SCAN+rVV10": 0.85, "rev-vdW-DF2": 0.88}}, "charge_with_the_Fermi_level_at_mid_gap": {"HSE06": "0", "screened hybrid": "0", "r²SCAN+rVV10": "0", "rev-vdW-DF2": "0"}, "charges_stable_within_the_gap": {"HSE06": [0, -1], "screened hybrid": [1, 0, -1]}, "charge_transition_levels": [{"transition": "(+1/0)", "from_the_vacuum_eV": {"HSE06": -6.21, "screened hybrid": -6.09, "r²SCAN+rVV10": -5.87, "rev-vdW-DF2": -5.88, "r²SCAN+rVV10 with spin–orbit coupling": -5.87}, "above_the_valence_band_eV": {"HSE06": -0.01, "screened hybrid": 0.44, "r²SCAN+rVV10": -0.12, "rev-vdW-DF2": -0.1, "r²SCAN+rVV10 with spin–orbit coupling": -0.13}, "below_the_conduction_band_eV": {"HSE06": 2.2, "screened hybrid": 2.32, "r²SCAN+rVV10": 1.56, "rev-vdW-DF2": 1.4, "r²SCAN+rVV10 with spin–orbit coupling": 1.54}}, {"transition": "(0/-1)", "from_the_vacuum_eV": {"HSE06": -4.14, "screened hybrid": -4.15, "r²SCAN+rVV10": -4.17, "rev-vdW-DF2": -4.38, "r²SCAN+rVV10 with spin–orbit coupling": -4.17}, "above_the_valence_band_eV": {"HSE06": 2.06, "screened hybrid": 2.38, "r²SCAN+rVV10": 1.58, "rev-vdW-DF2": 1.4, "r²SCAN+rVV10 with spin–orbit coupling": 1.57}, "below_the_conduction_band_eV": {"HSE06": 0.12, "screened hybrid": 0.38, "r²SCAN+rVV10": -0.14, "rev-vdW-DF2": -0.1, "r²SCAN+rVV10 with spin–orbit coupling": -0.16}}], "agreement_of_the_methods": "HSE06, r²SCAN+rVV10 and rev-vdW-DF2 agree on the sign of the formation energy from the elements, and span 0.26 eV, or 23% of the largest. HSE06, screened hybrid, r²SCAN+rVV10 and rev-vdW-DF2 agree on its charge at mid-gap. From the vacuum, the 4 functionals' (+1/0) levels span 0.34 eV, or 16% of HSE06's gap. From the vacuum, the 4 functionals' (0/-1) levels span 0.24 eV, or 11% of HSE06's gap.", "states": [{"charge": 1, "method": "HSE06", "net_spin_μB": 0, "structure": "One Cu lies on a site of Pd, with 4 S at 2.25 (×2) and 2.27 (×2) Å.", "Bader_charges_e": ["Cu +0.67"], "one_electron_levels_in_the_gap_eV": {"HSE06": ["0.72: empty, 66% on S, 21% on Cu, 13% on Pd", "2.12: empty, 52% on S, 47% on Pd"], "r²SCAN+rVV10 with spin–orbit coupling": ["0.28 (×2): empty", "1.37 (×2): empty"]}, "charge_correction_eV": 0.72, "nearest_atoms": ["Cu 0.00 0.00 0.00", "S -0.56 2.11 0.55", "S 0.56 -2.11 -0.56", "S -2.12 -0.59 0.55", "S 2.12 0.59 -0.55", "S 3.26 -0.62 0.70", "S -3.26 0.62 -0.70", "S 0.59 3.36 -0.65", "S -0.58 -3.36 0.65"]}, {"charge": 0, "method": "HSE06", "net_spin_μB": 1, "structure": "One Cu lies on a site of Pd, with 4 S at 2.30 (×2) and 2.33 (×2) Å.", "largest_moments_μB": ["Cu 0.39", "S 0.12", "S 0.12", "S 0.11", "S 0.11"], "Bader_charges_e": ["Cu +0.71"], "one_electron_levels_in_the_gap_eV": {"HSE06": ["0.26: up, filled, 73% on S, 15% on Pd, 12% on Cu", "1.80: down, empty, 53% on S, 33% on Cu, 14% on Pd"], "r²SCAN+rVV10 with spin–orbit coupling": ["0.39: filled", "1.00: empty"]}, "nearest_atoms": ["Cu 0.00 0.00 0.00", "S -0.56 2.15 0.61", "S 0.56 -2.15 -0.61", "S -2.15 -0.62 0.67", "S 2.15 0.62 -0.67", "S -3.27 0.60 -0.59", "S 3.27 -0.60 0.59", "S 0.56 3.37 -0.64", "S -0.56 -3.37 0.64"]}, {"charge": -1, "method": "HSE06", "net_spin_μB": 0, "structure": "One Cu lies on a site of Pd, with 4 S at 2.30 (×2) and 2.48 (×2) Å. The sheet bends by 0.2 Å across the cell.", "Bader_charges_e": ["Cu +0.53"], "one_electron_levels_in_the_gap_eV": {"HSE06": ["0.01: filled, 70% on S, 28% on Pd", "0.15 (×2): filled, 70% on S, 26% on Pd", "1.30: filled, 58% on S, 31% on Cu, 12% on Pd"], "r²SCAN+rVV10 with spin–orbit coupling": ["0.06 (×4): filled", "1.17 (×2): filled"]}, "charge_correction_eV": 0.71, "nearest_atoms": ["Cu 0.00 0.00 0.00", "S -0.54 2.15 0.61", "S 0.54 -2.15 -0.62", "S -2.22 -0.65 0.88", "S 2.22 0.65 -0.89", "S 3.28 -0.56 0.41", "S -3.28 0.56 -0.42", "S -0.55 -3.38 0.66", "S 0.55 3.38 -0.66"]}], "lowest_neutral_shapes_of_the_search": [{"method": "r²SCAN+rVV10, roughly, in the small cell", "above_the_lowest_eV": 0.0, "net_spin_μB": 1, "structure": "One Cu lies on a site of Pd, with 4 S at 2.28 (×2) and 2.33 (×2) Å."}, {"method": "r²SCAN+rVV10, roughly, in the small cell", "above_the_lowest_eV": 1.13, "net_spin_μB": 1, "structure": "One S lies 0.36 Å outwards and 1.01 Å sideways from a site of S, with 1 S at 2.06 Å, 1 Cu at 2.36 Å and 1 Pd at 2.38 Å. From it, that site's other neighbours are 1 Pd at 3.49 Å. One Cu lies 0.38 Å along the normal and 0.19 Å sideways from a site of Pd, with 4 S at 2.30 (×3) and 2.36 Å. From it, that site's other neighbours are 1 S at 3.30 Å. Those two sites are 3.38 Å apart. Of the host's atoms, these have drawn together: Pd–S from 3.38 to 2.37 Å. The sheet bends by 0.3 Å across the cell."}], "run_times": ["r²SCAN+rVV10 single point in our DFT code (48 atoms): 17 s on 4 vCPUs (AMD EPYC).", "r²SCAN+rVV10 rough relaxations of the search, up to eight in turn, in our DFT code, 15 runs (48 atoms): 78 to 1,232 s each on 4 vCPUs (AMD EPYC 9755).", "relaxations with a learned potential, and not DFT (48 atoms): 4 s on one shared H100.", "r²SCAN+rVV10 single point in our DFT code, 5 runs (72 atoms): 18 to 72 s each on 16 vCPUs (AMD EPYC, AMD EPYC 9755).", "r²SCAN+rVV10 relaxation in our DFT code, 6 runs (72 atoms): 62 to 188 s each on 16 vCPUs (AMD EPYC 9755, Intel Xeon 6975P-C).", "HSE06 single point in our DFT code (72 atoms): 10 s on one H200.", "HSE06 relaxation in our DFT code, 3 runs (72 atoms): 11 to 12 s each on one H100.", "HSE06 search for a lower electronic state in our DFT code, 3 runs (72 atoms): 24 to 31 s each on one H100.", "r²SCAN+rVV10 search for a lower electronic state in our DFT code, 3 runs (72 atoms): 172 to 240 s each on 16 vCPUs (AMD EPYC 9755, Intel Xeon 6975P-C).", "screened hybrid single point in our DFT code (72 atoms): 20 s on one H100.", "screened hybrid single point with a search for a lower electronic state in our DFT code, 3 runs (72 atoms): 33 to 50 s each on one H100.", "rev-vdW-DF2 single point in our DFT code (72 atoms): 16 s on 16 vCPUs (AMD EPYC).", "rev-vdW-DF2 relaxation with a search for a lower electronic state in our DFT code, 3 runs (72 atoms): 51 to 111 s each on 16 vCPUs (AMD EPYC 9755).", "r²SCAN+rVV10 spin–orbit single point in our DFT code (72 atoms): 13 s on one H100.", "r²SCAN+rVV10 spin–orbit single point with a search for a lower electronic state in our DFT code, 3 runs (72 atoms): 15 to 29 s each on one H100."]}